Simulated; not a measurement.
{"formula": "ZrTaNb2Co2", "space_group": "Fmm2", "property": "orbital make-up of the electronic states", "method": {"name": "r²SCAN, with Löwdin's projections of the states", "program": "our DFT code", "known_error": "In our tests on 61 crystals, our DFT code and VASP agreed within 0.05 eV on a centre and 1 point on a share nine times in ten, but another choice of orbitals often changes a share by 10 to 60% of itself, and typically moves a centre by 0.1 eV, or by 0.3 for an early metal's d and 0.7 for a metal's p."}, "notes": ["Our DFT code projects the states on free atoms' orbitals, made orthogonal by Löwdin's method, and our own script averages over energy, so counts and shares are approximate.", "A shell's centre is the mean energy of the middle 80% of its filled states, over all its element's atoms, and its marks are the means around their 10% and 90% points. Its count includes its share of the bonds, so a formally empty shell has one too.", "Energies are from the Fermi level, and states are counted down to −12 eV, or −17 for Zr 4d, Ta 5d and Nb 4d. A shell may have gaps between its marks, so its centre is a mean and needn't be a level. Weight in a distant band can pull a mark far out, and the centre too.", "Densities of states are of both spins, and are converged to about 5%, except beside narrow peaks and in dips. Those at the Fermi level are averaged over about 0.1 eV, so beside a steep edge they take in its tail.", "The rest of the states lies in shells that aren't named, such as most elements' outer s, or in no orbital, as between the atoms. Most metals' empty p shells aren't projected on, so their neighbours' counts and shares take in part of that weight.", "These states are calculated without spin–orbit coupling, which would split Ta 5d.", "The remaining notes are on the crystal's structure and ground state.", "r²SCAN puts the magnetic metals Cr, Fe and Co too low in energy beside many of their compounds, so one that has been made can seem unstable, most of all where that element is among its competing phases."], "values": {"filled_shells": {"Zr 4d": {"electrons_per_atom": 3.2, "centre_eV": -2.1, "lower_mark_eV": -4.1, "upper_mark_eV": -0.4}, "Ta 5d": {"electrons_per_atom": 4.0, "centre_eV": -2.07, "lower_mark_eV": -3.9, "upper_mark_eV": -0.4}, "Nb 4d": {"electrons_per_atom": 4.3, "centre_eV": -2.02, "lower_mark_eV": -4.0, "upper_mark_eV": -0.4}, "Co 3d": {"electrons_per_atom": 7.9, "centre_eV": -2.05, "lower_mark_eV": -3.4, "upper_mark_eV": -0.7}}, "states_at_the_fermi_level_per_eV_per_atom": 0.94, "mean_states_per_eV_per_atom_in_ranges_from_the_fermi_level": {"−1.5 to 0 eV": 1.33, "−0.3 to 0 eV": 0.98, "0 to 0.3 eV": 0.86, "0 to 1.5 eV": 0.95}, "shares_at_the_fermi_level_percent": {"Nb 4d": 32, "Co 3d": 24, "Ta 5d": 17, "Zr 4d": 14, "the rest": 13}, "states_at_the_fermi_level_per_eV_per_atom_of_its_element": {"Zr 4d": 0.78, "Ta 5d": 0.94, "Nb 4d": 0.89, "Co 3d": 0.68}}, "structure": {"cell": {"a": 5.105, "b": 8.624, "c": 8.699}, "sites": [["Zr", "4a", 0, 0, 0], ["Ta", "4a", 0, 0, 0.3268], ["Nb", "8c", 0, 0.1608, 0.6598], ["Co", "8b", 0.25, 0.25, 0.4065]], "relaxed_in": "r²SCAN", "starting_structure": "a calculated one, made by putting other elements into a structure from the Materials Project or the Crystallography Open Database and relaxing it with the learned potential PET-OMat"}, "ground_state": {"method": "r²SCAN", "program": "our DFT code", "energy_above_hull_meV_per_atom": 81, "magnetic_order": "none"}, "notes_on_the_results": {"notes": ["Within 1.5 eV of the Fermi level the density of states, per eV and atom and averaged over about 0.1 eV, is highest (1.77) at the lower end of that range. Within 1.5 eV of the Fermi level it is lowest (0.78) at +0.30 eV."]}, "run_times": {"this_property": ["Our DFT code, r²SCAN single point with density of states (6 atoms, 9×9×9 k-mesh, 17×17×17 k-mesh for the density of states): 38 s on 16 vCPUs (AMD EPYC)."]}}